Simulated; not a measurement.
{"formula": "Ag3Au12Zn", "space_group": "P4/mmm", "property": "Mössbauer parameters", "of": {"nucleus": "197Au"}, "method": {"name": "r²SCAN", "program": "dft", "known_error": "Those of linear gold(I) were 11 to 38% too small, and those of square-planar gold(III) up to 1.9 mm/s off, most of all where the measured one is near zero."}, "notes": ["Spin–orbit coupling is left out, which can move the gradients at and beside Au. In our tests it moved some heavy elements' by next to nothing, and Bi's in Bi₂Se₃ by over half."], "caution": "Some of these results are doubtful; see the notes after them.", "values": {"sites": {"Au1": {"isomer_shift_mm_per_s": null, "quadrupole_splitting_mm_per_s": -0.37, "Vzz_1e21_V_per_m2": -3.46, "asymmetry": 0, "Vzz_axis": "along c"}, "Au2": {"isomer_shift_mm_per_s": null, "quadrupole_splitting_mm_per_s": -1.02, "Vzz_1e21_V_per_m2": -9.64, "asymmetry": 0, "Vzz_axis": "along c"}, "Au3": {"isomer_shift_mm_per_s": null, "quadrupole_splitting_mm_per_s": -0.32, "Vzz_1e21_V_per_m2": -3.05, "asymmetry": 0, "Vzz_axis": "along c"}, "Au4": {"isomer_shift_mm_per_s": null, "quadrupole_splitting_mm_per_s": -0.42, "Vzz_1e21_V_per_m2": -4.0, "asymmetry": 0.02, "Vzz_axis": "at right angles to c"}, "Au5": {"isomer_shift_mm_per_s": null, "quadrupole_splitting_mm_per_s": -0.75, "Vzz_1e21_V_per_m2": -7.06, "asymmetry": 0.15, "Vzz_axis": "at right angles to c"}}}, "structure": {"cell": {"a": 4.097, "c": 16.43}, "sites": [["Ag", "1a", 0, 0, 0], ["Ag", "2g", 0, 0, 0.2519], ["Au", "1c", 0.5, 0.5, 0], ["Au", "1d", 0.5, 0.5, 0.5], ["Au", "2h", 0.5, 0.5, 0.2528], ["Au", "4i", 0, 0.5, 0.1262], ["Au", "4i", 0, 0.5, 0.3796], ["Zn", "1b", 0, 0, 0.5]], "relaxed_in": "r²SCAN", "starting_structure": "a calculated one from the Alexandria database"}, "ground_state": {"method": "r²SCAN", "program": "dft", "energy_above_hull_meV_per_atom": 6, "magnetic_order": "none"}, "notes_on_the_results": {"notes": ["The parameters are for atoms at rest. Velocities are for the γ ray of 77.3 keV. The splitting has the sign of eQVzz, for the ground level's tabulated quadrupole moment Q of +547 mb (Stone, IAEA, INDC(NDS)-0833, 2021). A site's number counts its element's sites in the structure's order.", "At Au1 the isomer shift comes out as −0.13 mm/s.", "At Au1, a coarser mesh of k-points changes the quadrupole splitting by 0.06 mm/s.", "At Au2 the isomer shift comes out as +0.22 mm/s.", "At Au2, a coarser mesh of k-points changes the quadrupole splitting by 0.06 mm/s.", "At Au3 the isomer shift comes out as −0.19 mm/s.", "At Au3, a coarser mesh of k-points changes the quadrupole splitting by 0.07 mm/s.", "At Au4 the isomer shift comes out as −0.20 mm/s.", "At Au4, a coarser mesh of k-points changes the quadrupole splitting by 0.09 mm/s.", "At Au5 the isomer shift comes out as 0.00 mm/s.", "By Löwdin's projections in the DFT code, Au2's d orbitals hold 9.77 electrons, and dxy + dx²−y² − (dxz + dyz)/2 − dz² is +0.01, with z along the axis of Vzz; Au4's d orbitals hold 9.78 electrons, and dxy + dx²−y² − (dxz + dyz)/2 − dz² is +0.01, with z along the axis of Vzz; Au5's d orbitals hold 9.78 electrons, and dxy + dx²−y² − (dxz + dyz)/2 − dz² is +0.01, with z along the axis of Vzz. These counts move charge from anions to cations, so they compare only between sites with like neighbours, and to about 0.03 electron. A positive imbalance makes Vzz more positive, but uneven p orbitals, which aren't counted, often outweigh it.", "The isomer shift is against a source in Pt, from the density at the nucleus by a straight line that is fitted to the measured shifts of 12 sites. It misses those by nearly a fifth of their range, so the shift isn't given as a value."]}, "run_times": {"this_property": ["r²SCAN single point with electric field gradients (16 atoms, 676 k-points): 2.1 min on 4 vCPUs (Intel Xeon).", "r²SCAN single point with electric field gradients on a coarser k-mesh as a check (16 atoms, 324 k-points): 91 s on 4 vCPUs (Intel Xeon).", "r²SCAN single point (16 atoms, 768 k-points): 36 s on 16 vCPUs (Intel Xeon).", "Together these used 24 vCPU-minutes."]}}